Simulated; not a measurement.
{"formula": "Ni2Rh3O8", "space_group": "C2/m", "property": "plasma frequency and Fermi velocity", "method": {"name": "r²SCAN+U (U = 2.4 eV on Ni)", "program": "The DFT code and BoltzTraP2 26.3.1", "known_error": "In our tests on 28 metals, its plasma frequencies missed the measured ones by 13% in the median and were mostly too high, most of all in the magnets Fe and FeSn, at 1.7 and 2.6 times the measured."}, "notes": ["BoltzTraP2 interpolated the bands from 580 irreducible k-points. The sums over the Fermi surface are at 300 K, without spin–orbit coupling. The plasma frequency is Drude's, unscreened. All electrons are taken to have one mean free path λ, which isn't calculated. Correlations that make electrons heavier are left out.", "These figures depend on the U, and this method can leave a real Mott insulator metallic.", "These are the figures of the magnetic order that is given, and can change much with that order.", "The remaining notes are on the crystal's structure and ground state.", "r²SCAN+U can choose the wrong magnetic order, or give one to a crystal that really has none."], "caution": "The crystal's structure or ground state is in some doubt; see the notes after the results.", "structure": {"cell": {"a": 9.359, "b": 5.921, "c": 5.149, "beta": 98.04}, "sites": [["Ni", "4i", 0.2885, 0, 0.9406], ["Rh", "2a", 0, 0, 0], ["Rh", "4h", 0, 0.2555, 0.5], ["O", "4i", 0.1051, 0, 0.3626], ["O", "4i", 0.3945, 0, 0.6389], ["O", "8j", 0.1258, 0.2322, 0.8489]], "relaxed_in": "r²SCAN+U (U = 2.4 eV on Ni)", "starting_structure": "a calculated one from the Alexandria database"}, "values": {"plasma_frequency_eV": 1.2, "rms_fermi_velocity_1e5_m_per_s": 1.18, "resistivity_times_mean_free_path_1e-16_ohm_m2": 44.7, "lowest_plasma_frequency_eV": 0.42, "highest_plasma_frequency_eV": 1.77, "resistivity_times_mean_free_path_along_best_axis_1e-16_ohm_m2": 23.8, "resistivity_times_mean_free_path_along_worst_axis_1e-16_ohm_m2": 248}, "ground_state": {"method": "r²SCAN+U", "program": "dft", "energy_above_hull_meV_per_atom": 124, "magnetic_order": "antiferromagnetic", "kind_of_order_is_decided_in_this_method": false}, "notes_on_the_results": {"notes": ["The plasma frequency is 1.77 eV along b, 1.01 at 23° from [101] and 0.42 at 10° from [10−1], with a root mean square of 1.20. On their own k-mesh, these sums have 0.43 states per eV and atom at the Fermi level.", "The resistivity times λ is 23.8 × 10⁻¹⁶ Ω m² along b, 47.4 at 23° from [101] and 248 at 9° from [10−1], with a harmonic mean of 44.7.", "The remaining notes are on the crystal's structure and ground state.", "The magnetic order is undecided, since the lowest states are too close to rank with confidence.", "The crystal comes out as a metal with its U, which suits insulators: a U favours moments, and an order of charges or orbitals that would open a gap can be missed.", "The ground state leaves out spin–orbit coupling, which is strong on Rh, and can change or remove the moments, and with them the order and any gap."]}, "run_times": {"this_property": ["r²SCAN+U single point with band energies, 6 runs (26 atoms, 360 k-points, spin-polarised): from 91 s (bands at 85 k-points) to 2.3 min (bands at 320 k-points) on 16 vCPUs (AMD EPYC), summing to 11 min.", "BoltzTraP2, band interpolation and Boltzmann transport, 3 runs (26 atoms, 18 bands): from 6 s (85 irreducible k-points) to 7 s (580 irreducible k-points) on 4 vCPUs (AMD EPYC), summing to 19 s.", "Together these used 2.9 vCPU-hours."]}}